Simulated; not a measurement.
{"formula": "Li3LaBi2S6", "space_group": "C2/m", "property": "refractive index and optical absorption", "method": {"name": "r²SCAN with spin–orbit coupling, by independent particles, with the shift that would give HSE06's gap without the coupling, and without excitons, local fields or phonons", "program": "dft", "known_error": "In our tests it missed 15 measured gaps of compounds of Tl, Pb or Bi by 0.4 eV on average, mostly too low, and eight refractive indices were 4% too high."}, "notes": ["Each transition is smeared by 0.1 eV, which limits how well an onset is placed.", "r²SCAN misplaces the f levels of La, so the transitions from or to them are unreliable.", "The remaining notes are on the crystal's structure and ground state.", "Without spin–orbit coupling, the gap in r²SCAN of a compound of Pb, Bi or Po can be far wider than the real one, as it is in PbTe and Bi₂Te₃.", "With spin–orbit coupling a gap in r²SCAN is usually too narrow, so it needn't be nearer the real one than the gap without."], "values": {"refractive_index_at_long_wavelengths": 2.87, "electronic_permittivity": 8.21, "refractive_index_at_589_nm": 3.33, "refractive_index_at_589_nm_by_polarisation": {"nearly perpendicular to the ab plane": 3.17, "at 3° from a": 3.37, "along b": 3.43}, "birefringence_at_long_wavelengths": 0.154, "birefringence_at_589_nm": 0.266, "abbe_number": null, "onset_of_direct_absorption_at_1_per_μm_eV": 2.35, "onset_above_band_gap_eV": 0.26, "onset_of_direct_absorption_at_10_per_μm_eV": 2.51, "direct_absorption_at_589_nm_per_μm": 0, "efficiency_of_an_ideal_solar_cell_0.5_μm_thick_by_direct_absorption_percent": 13.4}, "structure": {"cell": {"a": 6.966, "b": 12.155, "c": 6.679, "beta": 109.39}, "sites": [["Li", "2a", 0, 0, 0], ["Li", "4g", 0, 0.311, 0], ["La", "2d", 0, 0.5, 0.5], ["Bi", "4h", 0, 0.1646, 0.5], ["S", "4i", 0.2397, 0, 0.7581], ["S", "8j", 0.2472, 0.1693, 0.2403]], "relaxed_in": "r²SCAN", "starting_structure": "a calculated one from the Alexandria database"}, "ground_state": {"method": "r²SCAN", "program": "dft", "energy_above_hull_meV_per_atom": 19, "magnetic_order": "none"}, "notes_on_the_results": {"notes": ["Every transition is moved up by 0.37 eV, which without the coupling would make the least direct gap 2.84 eV, as in HSE06. The coupling narrows r²SCAN's least direct gap by 0.49 eV, to 1.98 eV, which the shift makes 2.35 eV. It narrows r²SCAN's band gap by 0.65 eV, and the same change turns the 2.74 eV in HSE06 into 2.09 eV.", "All polarisations reach 1 per μm together, at 2.35 eV.", "Up to 9 eV, the mean ε₂, smoothed by 0.1 eV, has peaks of 12 at 3.5 eV, 13 at 4.8 eV and 6.2 at 7.4 eV.", "The mean index rises by 0.5691 from 656 to 486 nm, for an Abbe number of 4.1, which doesn't count, since the crystal absorbs at or near those wavelengths.", "Sunlight (AM1.5G) offers 12.6 mA/cm² above the band gap of 2.09 eV, of which a film 500 nm thick on a mirror, with no reflection at its front, absorbs 8.2 by direct transitions. With only the radiative loss of a perfect absorber with that gap, a film's efficiency would be 13.4%.", "Without the coupling, by the same functional and shift, absorption would reach 1 per μm at 3.06 eV, which is 0.32 eV above its band gap of 2.74 eV; the spread between polarisations would be 0.16 eV; the index at 589 nm would be 3.02; the Abbe number would be 8.5; a film's efficiency would be 3.6%."]}, "run_times": {"this_property": ["r²SCAN single point (12 atoms, 36 k-points): 8 s on 4 vCPUs (Intel Xeon).", "HSE06 single point with band energies (12 atoms, 36 k-points, bands at 5 k-points): 10 s on 16 vCPUs (AMD EPYC).", "r²SCAN+SOC single point with band energies (12 atoms, 36 k-points, with a search for the band edges over many further k-points): 17 s on 16 vCPUs (Intel Xeon).", "r²SCAN+SOC single point with independent-particle optics (12 atoms, 4×4×4 k-mesh, 12×12×12 k-mesh for the optics, 212 bands): 10 min on 16 vCPUs (Intel Xeon).", "r²SCAN single point with independent-particle optics (12 atoms, 4×4×4 k-mesh, 12×12×12 k-mesh for the optics, 106 bands): 70 s on 16 vCPUs (Intel Xeon).", "r²SCAN single point with independent-particle optics (12 atoms, 80 k-points, 106 bands, k·p interpolation between the k-points): 71 s on 4 vCPUs (Intel Xeon).", "Together these used 3.2 vCPU-hours."]}}